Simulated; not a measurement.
{"material": "amorphous Si₅₃B₄₇ oxynitride with 46% N", "nominal_atomic_percent": {"B": 19.3, "N": 27.11, "O": 31.82, "Si": 21.77}, "how_its_cells_were_made": "The learned potential PET-MAD-S 1.6 cooled 6 melts of about 101 atoms (starting temperature 3700 to 4500 K) at 100 to 120 K/ps, with its pressure corrected to DFT's, to 45% of their starting temperature, and then to 300 K in a few ps. VASP, in r²SCAN+rVV10 without spin, then relaxed each glass's atoms and volume at 0 K. Springs kept the hot anions from pairing. So fast a quench leaves more disorder than a real glass has, and the composition may really crystallise or unmix.", "caution": "Some of these results are doubtful; see the notes after them.", "cell": "Number 2 of 6. One cell's values scatter about the glass's.", "atoms_in_the_cell": {"B": 20, "N": 28, "O": 32, "Si": 22}, "structure": {"method": "A learned potential's quench, last relaxed in r²SCAN+rVV10 by our DFT code.", "cubic_cell_side_angstrom": 10.795, "positions_angstrom": {"B": [[8.92, 5.81, 7.11], [9.86, 5.33, 10.76], [8.87, 5.9, 4.66], [6.99, 6.4, 3.14], [4.19, 3.19, 7.43], [1.74, 7.33, 2.25], [2.88, 7.83, 8.74], [5.27, 9.64, 3.11], [2.95, 8.9, 3.58], [5.24, 1.95, 2.72], [9.55, 2.97, 4.86], [5.19, 6.5, 5.0], [5.01, 9.1, 0.8], [1.1, 6.97, 10.51], [4.42, 7.1, 7.42], [5.19, 7.22, 9.85], [7.38, 9.08, 1.87], [2.82, 2.54, 2.75], [0.86, 9.83, 3.11], [8.19, 4.22, 3.14]], "N": [[3.03, 3.6, 3.68], [8.66, 2.38, 10.15], [5.97, 9.29, 1.89], [8.27, 6.31, 5.92], [6.53, 6.71, 9.78], [1.54, 7.3, 9.16], [4.33, 5.47, 4.53], [0.99, 10.69, 4.34], [6.45, 3.93, 10.05], [10.37, 5.99, 7.34], [8.31, 3.36, 4.31], [4.26, 3.23, 6.17], [0.1, 10.69, 2.21], [7.97, 8.45, 0.56], [8.2, 5.67, 3.39], [5.42, 7.01, 6.41], [10.51, 6.52, 10.35], [7.75, 9.06, 5.96], [8.38, 5.31, 0.04], [4.14, 10.14, 0.45], [9.39, 8.28, 8.57], [6.51, 1.73, 8.27], [6.31, 7.05, 4.24], [7.82, 3.35, 2.04], [1.66, 8.65, 2.91], [5.66, 2.79, 3.81], [3.93, 1.85, 2.1], [4.24, 7.07, 8.82]], "O": [[9.62, 10.32, 10.62], [10.52, 4.15, 0.21], [8.07, 10.26, 8.69], [4.21, 3.16, 8.73], [8.13, 5.2, 8.05], [0.35, 1.57, 0.1], [0.82, 7.67, 5.72], [10.12, 10.04, 6.55], [8.09, 9.27, 3.05], [4.87, 7.88, 0.21], [2.07, 6.24, 3.01], [5.85, 9.91, 4.3], [1.95, 9.79, 6.62], [6.35, 1.2, 2.36], [1.33, 9.86, 10.72], [5.36, 1.76, 10.72], [3.89, 9.64, 3.0], [10.22, 5.68, 4.63], [1.77, 5.27, 5.49], [3.26, 8.31, 4.77], [1.56, 2.08, 2.47], [9.22, 1.42, 7.69], [1.7, 7.16, 0.9], [2.89, 1.05, 10.19], [9.98, 3.35, 6.14], [10.39, 2.2, 4.12], [0.83, 1.37, 6.68], [7.89, 0.78, 4.38], [3.08, 9.23, 8.91], [3.04, 7.48, 7.11], [6.56, 6.47, 1.83], [0.15, 3.05, 8.67]], "Si": [[2.68, 5.21, 4.11], [4.52, 3.71, 4.62], [5.64, 2.58, 9.36], [7.28, 2.15, 3.48], [2.24, 8.35, 6.01], [0.43, 6.09, 5.83], [8.85, 9.41, 7.3], [0.5, 1.19, 3.3], [10.49, 2.34, 7.29], [0.18, 0.02, 0.53], [7.38, 6.82, 0.49], [8.74, 9.19, 9.94], [6.99, 7.46, 5.78], [0.74, 10.69, 6.02], [10.66, 7.05, 8.69], [7.47, 10.02, 4.43], [8.01, 1.42, 8.76], [2.82, 10.19, 10.16], [10.35, 2.75, 10.17], [7.25, 5.24, 9.38], [4.08, 1.07, 0.57], [7.75, 3.53, 0.37]]}}, "density": {"method": "The volume that VASP's r²SCAN+rVV10 gave after the learned potential's quench.", "known_error": "It was 4% from the measured density (root mean square) in 45 oxide glasses and dense films.", "g_per_cm3": 2.29}, "thermal_conductivity": {"method": "Calculated by the harmonic theory of Allen and Feldman, in r²SCAN+rVV10 without spin, by our plane-wave PAW DFT code. That relaxed the cell's atoms again at its volume, to 0.003 eV/Å, and found its force constants by perturbation theory, at 500 eV and Γ. They were interpolated to 4×4×4 wavevectors, with the long-ranged forces of the Born charges. A mode's diffusivity sums its couplings to the others by the heat flux, and we gave that sum's delta function a Gaussian's standard deviation of 1.9 meV, which is four spacings of the lower half of the modes. The modes have Bose–Einstein statistics, and the structure is frozen at every temperature. Anharmonicity, the long free paths of sound waves, any electrons' heat and a film's interfaces are left out.", "known_error": "It usually reads low, and it failed its check on films. For about 55 bulk oxide glasses at room temperature, it gave a median 0.8 of the measured value, and 0.65 to 1.1 for eight in ten. About a quarter of those were measured as diffusivities, which we multiplied by our own heat capacities. For 19 oxide and nitride films the median was 0.8 too, but that range was 0.5 to 1.6, and it predicted the changes between one laboratory's films no better than assuming none. In–Zn and In–Ga–Zn oxides read 0.45 to 0.75, and no oxide of Hf or Zr could be checked. Other temperatures are nearly unchecked, and the cold values can be much lower still, as Si₃N₄'s was at 100 K.", "at_300_k_w_per_m_k": 0.93, "along_x_y_and_z_at_300_k_w_per_m_k": [0.897, 0.819, 1.07], "by_temperature_w_per_m_k": {"100 K": 0.381, "150 K": 0.57, "200 K": 0.719, "250 K": 0.837, "300 K": 0.93, "400 K": 1.06, "500 K": 1.15, "600 K": 1.21}}, "dielectric_response": {"method": "Perturbation theory in r²SCAN+rVV10 by our DFT code, on a shifted 2×2×2 mesh, with the ions' part from the harmonic modes at Γ. One soft mode can dominate that part in a cell.", "known_error": "These weren't themselves checked against measurements. In 356 oxide cells both constants were a median 2% above those of a method in VASP, whose static constant erred by about 25% against measured oxides. That one was 1.6 to 1.8 times too high for five of nine films with much La or Zr, and only 0.4 to 0.6 of the four highest measured constants, those of Nb₂O₅, SrTa₂O₆, LaLuO₃ and a bismuth borate.", "electronic_dielectric_constant": 2.83, "static_dielectric_constant": 5.19, "mean_born_charges_e": {"B": 2.15, "N": -2.03, "O": -1.77, "Si": 3.19}}, "notes_on_the_results": {"caution": ["In this cell, as last relaxed in r²SCAN+rVV10 by our DFT code, boron has only two neighbours within 2 Å at 1 of 20 sites. The learned potential's fast quench often leaves such atoms, which a real glass needn't have. In r²SCAN+rVV10, cells with them typically have a harmonic mode at 1,800 to 2,100 cm⁻¹, which cells without them lack."]}, "run_times": ["r²SCAN+rVV10 relaxation, perturbation theory with a field and Allen–Feldman sums in our DFT code (102 atoms): 382 s on 16 vCPUs (AMD EPYC)."]}